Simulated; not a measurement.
{"formula": "La2RhRuO8", "space_group": "P-1", "property": "orbital make-up of the electronic states", "method": {"name": "r²SCAN, with Löwdin's projections of the states", "program": "our DFT code", "known_error": "In our tests on 61 crystals, our DFT code and VASP agreed within 0.05 eV on a centre and 1 point on a share nine times in ten, but another choice of orbitals often changes a share by 10 to 60% of itself, and typically moves a centre by 0.1 eV, or by 0.3 for an early metal's d and 0.7 for a metal's p."}, "notes": ["Our DFT code projects the states on free atoms' orbitals, made orthogonal by Löwdin's method, and our own script averages over energy, so counts and shares are approximate.", "A shell's centre is the mean energy of the middle 80% of its filled states, over all its element's atoms, and its marks are the means around their 10% and 90% points. Its count includes its share of the bonds, so a formally empty shell has one too.", "What a shell has below the lowest energy that is counted, as in the 2s bands of N, O and F, is left out, so its count can be short.", "Energies are from the valence-band top, and states are counted down to −12 eV. A shell may have gaps between its marks, so its centre is a mean and needn't be a level. Weight in a distant band can pull a mark far out, and the centre too.", "The shares of the highest filled and the lowest empty state are means over any states that are degenerate with them. Those within 0.3 eV can differ, since a flatter band nearby can outweigh that state.", "The rest of the states lies in shells that aren't named, such as most elements' outer s, or in no orbital, as between the atoms. Most metals' empty p shells aren't projected on, so their neighbours' counts and shares take in part of that weight.", "The d shell of La is wide enough to take in part of the neighbours' states, so its weight in the filled states can be too high.", "The f shell of La is empty in the free atom, so its count is mixed in from other states, and its weight in the filled states depends much on the projection.", "The remaining notes are on the crystal's structure and ground state.", "The ground state leaves out spin–orbit coupling, which is strong on Rh and Ru, and can change or remove the moments, and with them the order and any gap.", "r²SCAN can choose the wrong magnetic order, or give one to a crystal that really has none."], "caution": "The crystal's structure or ground state is in some doubt; see the notes after the results.", "structure": {"cell": {"a": 5.176, "b": 6.057, "c": 6.039, "alpha": 76.41, "beta": 75.07, "gamma": 69.93}, "sites": [["La", "2i", 0.3846, 0.3479, 0.8037], ["Rh", "1a", 0, 0, 0], ["Ru", "1b", 0, 0, 0.5], ["O", "2i", 0.2081, 0.6704, 0.0316], ["O", "2i", 0.2156, 0.0689, 0.6814], ["O", "2i", 0.2401, 0.6774, 0.5225], ["O", "2i", 0.232, 0.0601, 0.1857]], "relaxed_in": "r²SCAN", "starting_structure": "a calculated one from the Alexandria database"}, "values": {"filled_shells": {"La 5d": {"electrons_per_atom": 1.1, "centre_eV": -3.36, "lower_mark_eV": -5.8, "upper_mark_eV": -1.3}, "La 4f": {"electrons_per_atom": 0.2, "centre_eV": -2.32, "lower_mark_eV": -4.9, "upper_mark_eV": -0.8}, "Rh 4d": {"electrons_per_atom": 6.7, "centre_eV": -4.35, "lower_mark_eV": -6.4, "upper_mark_eV": -0.9}, "Ru 4d": {"electrons_per_atom": 5.5, "centre_eV": -4.37, "lower_mark_eV": -6.5, "upper_mark_eV": -0.6}, "O 2p": {"electrons_per_atom": 4.7, "centre_eV": -3.0, "lower_mark_eV": -5.8, "upper_mark_eV": -1.0}}, "shares_within_0.3_eV_of_the_valence_band_top_percent": {"O 2p": 59, "Ru 4d": 33, "La 5d": 3, "Rh 4d": 2, "La 4f": 1, "the rest": 2}, "shares_within_0.3_eV_of_the_conduction_band_bottom_percent": {"O 2p": 46, "Rh 4d": 44, "La 5d": 3, "Ru 4d": 3, "La 4f": 1, "the rest": 3}, "shares_of_the_highest_filled_state_percent": {"O 2p": 61, "Ru 4d": 32, "La 5d": 2, "Rh 4d": 1, "La 4f": 1, "the rest": 2}, "shares_of_the_lowest_empty_state_percent": {"O 2p": 44, "Rh 4d": 39, "Ru 4d": 9, "La 5d": 4, "La 4f": 1, "the rest": 3}}, "ground_state": {"method": "r²SCAN", "program": "our DFT code", "energy_above_hull_meV_per_atom": 91, "magnetic_order": "antiferromagnetic"}, "notes_on_the_results": {"notes": ["The remaining notes are on the crystal's structure and ground state.", "In its magnetic order, a distortion shifts atoms by up to 0.02 Å, which is averaged out in the structure that is given.", "Without a U, the gap in r²SCAN of a compound with moments on an open d shell can be several times too narrow."]}, "run_times": {"this_property": ["Our DFT code, r²SCAN single point with density of states (48 atoms, 60 k-points, 315-point k-mesh for the density of states, spin-polarised): 6.6 min on 16 vCPUs (AMD EPYC)."]}}